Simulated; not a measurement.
{"formula": "AgCuF3", "space_group": "P2_1/c", "property": "magnetic ground state among collinear orders", "method": {"name": "r²SCAN", "program": "dft", "known_error": "On insulators without a U in our tests, it told rightly whether a magnet has a net moment or is an antiferromagnet in 124 of 135, missed measured ordered moments by 0.4 μB on average, and gave an order to 9 of 22 that really have none. Its competing phases and elements may have used any of our builds. Put on one zero, their energies agreed within 0.13 meV per atom in nine of ten, but about one magnetic run in fifty ended in another state."}, "notes": ["The moments are spins alone, and a site's is that within a sphere whose radius is about 0.4 of its atom's shortest bond.", "A label such as F1 counts that element's sites, in the structure's order."], "caution": "Some of these results are doubtful; see the notes after them.", "values": {"magnetic_order": "antiferromagnetic", "kind_of_order_is_decided_in_this_method": true, "net_moment_μB_per_formula_unit": 0.0, "site_moments_μB": {"Cu": [0.74, -0.74], "F1": [0.06, -0.06], "F2": [0.06, -0.06]}, "list_of_orders": [{"order": "the ground state's order (spins opposed in all of the Cu–Cu pairs at 3.17 Å, all at 3.24 Å, all at 3.53 Å, none at 5.99 Å and all at 6.73 Å)", "energy_meV_per_magnetic_atom": -8.6}, {"order": "spins opposed in all of the Cu–Cu pairs at 3.17 Å, all at 3.24 Å, all at 3.53 Å, all at 5.99 Å and none at 6.73 Å", "energy_meV_per_magnetic_atom": -8.3}, {"order": "spins opposed in none of the Cu–Cu pairs at 3.17 Å, none at 3.24 Å, all at 3.53 Å, none at 5.99 Å and all at 6.73 Å", "energy_meV_per_magnetic_atom": -7.2}, {"order": "spins opposed in none of the Cu–Cu pairs at 3.17 Å, none at 3.24 Å, all at 3.53 Å, all at 5.99 Å and none at 6.73 Å", "energy_meV_per_magnetic_atom": -7.2}, {"order": "parallel spins", "energy_meV_per_magnetic_atom": 0}]}, "structure": {"cell": {"a": 7.039, "b": 5.565, "c": 7.062, "beta": 113.72}, "sites": [["Ag", "4e", 0.094, 0.2158, 0.103], ["Cu", "4e", 0.4105, 0.7464, 0.8859], ["F", "4e", 0.1386, 0.642, 0.2381], ["F", "4e", 0.3195, 0.123, 0.4612], ["F", "4e", 0.4125, 0.5986, 0.6356]], "relaxed_in": "r²SCAN", "starting_structure": "a calculated one from the Alexandria database"}, "ground_state": {"method": "r²SCAN", "program": "dft", "energy_above_hull_meV_per_atom": 1}, "notes_on_the_results": {"notes": ["By their coarse meshes of k-points, the list's energies can be several meV off.", "Spins are opposed in all of the Cu–Cu pairs at 3.17 Å and in all at 3.24 Å. The spins form alternating (1 1 −1) layers, 2.1 Å apart.", "This is the lowest state found from 14 collinear starts. The list's distances and energies, per Cu, are from rougher runs with fewer k-points, on the structure relaxed from parallel spins. With the full k-points, and relaxed only where that promised a gain, this state lies 8.6 meV per Cu below parallel spins. Relaxing this order promised next to no gain, so its structure is the one to which the parallel start relaxed. The list leaves out further states, from −3.6 up.", "Without a U, the gap in r²SCAN of a compound with moments on an open d shell can be several times too narrow."]}}